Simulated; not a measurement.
{"formula": "C8H9BF5NS", "space_group": "P-1", "property": "band gap", "method": {"name": "HSE06, without phonons or spin–orbit coupling, but for the values that name the coupling", "program": "dft", "known_error": "In our tests on crystals of molecules or rare-gas atoms, HSE06's gap was 2 to 4.6 eV narrower than our G₀W₀'s and 3.8 narrower than one measured band gap, though 0.3 above one edge of absorption."}, "notes": ["Coordinates of k are in the reciprocal axes of the conventional cell."], "structure": {"cell": {"a": 5.547, "b": 9.855, "c": 9.89, "alpha": 110.79, "beta": 100.8, "gamma": 94.05}, "sites": [["C", "2i", 0.0001, 0.1779, 0.255], ["C", "2i", 0.0187, 0.2748, 0.021], ["C", "2i", 0.1544, 0.6821, 0.8935], ["C", "2i", 0.1616, 0.7306, 0.7787], ["C", "2i", 0.1672, 0.1339, 0.1645], ["C", "2i", 0.178, 0.1808, 0.0488], ["C", "2i", 0.346, 0.5841, 0.332], ["C", "2i", 0.4495, 0.8321, 0.342], ["H", "2i", 0.1556, 0.2999, 0.6778], ["H", "2i", 0.1528, 0.6004, 0.3113], ["H", "2i", 0.1807, 0.4, 0.5329], ["H", "2i", 0.2609, 0.856, 0.3425], ["H", "2i", 0.3724, 0.5136, 0.3952], ["H", "2i", 0.4028, 0.5349, 0.2277], ["H", "2i", 0.4176, 0.0677, 0.6014], ["H", "2i", 0.4591, 0.7698, 0.5181], ["H", "2i", 0.5282, 0.2186, 0.7714], ["B", "2i", 0.2076, 0.293, 0.563], ["N", "2i", 0.494, 0.2718, 0.5825], ["S", "2i", -0.0034, 0.1251, 0.4072], ["F", "2i", 0.0317, 0.3238, 0.9132], ["F", "2i", 0.3125, 0.5952, 0.9237], ["F", "2i", 0.3309, 0.6859, 0.6988], ["F", "2i", 0.328, 0.0457, 0.1889], ["F", "2i", 0.3413, 0.1366, 0.9649]], "relaxed_in": "r²SCAN+rVV10", "starting_structure": "a measured one from the Crystallography Open Database"}, "values": {"band_gap_eV": 4.76, "gap_type": "direct", "valence_top_at": "zone-boundary point k = (0, 0, 0.5)", "conduction_bottom_at": "zone-boundary point k = (0, 0, 0.5)", "least_direct_gap_eV": 4.76, "band_gap_with_spin_orbit_eV": 4.76}, "ground_state": {"method": "r²SCAN+rVV10", "program": "dft", "energy_above_hull_meV_per_atom": 458, "band_gap_eV": 3.78, "magnetic_order": "none"}, "notes_on_the_results": {"notes": ["Spin–orbit coupling doesn't change the gap in r²SCAN on this structure, and so is taken not to change HSE06's.", "The remaining notes are on the crystal's structure and ground state.", "Its volume ends 7% smaller than in the measured structure from which it began. The calculation leaves out thermal and zero-point expansion."]}, "run_times": {"this_property": ["HSE06 single point with band energies (50 atoms, 12 k-points, bands at 4 k-points): 49 s on 16 vCPUs (Intel Xeon).", "r²SCAN single point, 2 runs (50 atoms): 9 s (24 k-points) and 26 s (96 k-points) on 16 vCPUs (Intel Xeon).", "r²SCAN single point with band energies, 2 runs (50 atoms, 24 k-points): 13 s (bands at 7 k-points) and 21 s (bands at 68 k-points) on 16 vCPUs (Intel Xeon).", "r²SCAN+SOC single point with band energies (50 atoms, 24 k-points, with a search for the band edges over many further k-points): 23 s on 16 vCPUs (Intel Xeon).", "Together these used 38 vCPU-minutes.", "Of these, the runs added for a study of the band edges with spin–orbit coupling (methods run: r²SCAN, r²SCAN+SOC) used 25 vCPU-minutes.", "A calculation may also rest on runs that weren't added for it."]}}